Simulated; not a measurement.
{"fragment": "N(CH3)3", "formula": "C3H9N", "face": "D0₂₃-ZrAl₃(110)", "about": "Part of a network of reactions for the thermal atomic layer deposition of ZrAl3 on itself. The slab was cut from the crystal at rev-vdW-DF2's lattice (a = 4.007, c = 17.296 Å), and is 8.6 Å thick, with its lowest 57% of atoms held and Al outermost. In rev-vdW-DF2 it had the lowest surface energy of 26 endings of 5 low-index faces that aren't polar, each in its smallest cell, at chemical potentials midway between those of the film's equilibria with its two neighbouring solids. In rev-vdW-DF2's tests of this slab with Cl, CO and an adatom, a finer k-mesh than the energies' moved an energy of adsorption by up to 0.03 eV (1.9%), a wider cell (where the site was the same) by 0.01 eV (0.7%), and more held layers by 0.05 eV (3.6%), where the percentages are of those energies' mean size. The film is taken to be this form of the crystal, though it may grow in another, or be amorphous.", "method": "Plane-wave PAW DFT. rev-vdW-DF2 made the structures and vibrations, from starts that learned potentials proposed, and r²SCAN+rVV10, optB88-vdW and RPBE are single points on those structures. optB88-vdW is close kin to rev-vdW-DF2, so their agreement shows little, and RPBE has no dispersion, so it binds large fragments too weakly. A star marks what is adsorbed. Each fragment is alone in its cell on a clean face, where a film that grows is crowded and rough. Energies are electronic, with no zero-point energy unless they say so. The slab is Al66Zr18, with its lowest 48 atoms held, in a cell of 1.47 nm² by 25 Å, with a dipole correction. Its k-mesh is 2×2 shifted for structures and 3×3 shifted for energies, which are extrapolated from a Gaussian smearing of 0.2 eV. Each energy had a search for lower electronic states. rev-vdW-DF2's also tested for a magnet, and the other methods have spin only where it found one. Free molecules and solids were relaxed in rev-vdW-DF2 too, in cells and meshes of their own, and each method has one cutoff for them and the slab. Atoms count as bonded within 1.22 times the sum of their covalent radii plus 0.1 Å, and hollows of different stacking aren't told apart. Wavenumbers are with the slab held still, so by the reduced mass the stretch of a bond to one of its atoms is too low, by up to about half where that atom is much the lighter.", "search": "The learned potential PET-MAD relaxed 112 starts, which were made by docking it at random sites. It then tried 64 changes to the lowest. Another learned potential relaxed 144 more starts. DFT relaxed 5 of the proposed structures.", "known_errors": ["Against 9 binding energies of H, O and small molecules on Ru, Rh and Ir, derived from measurements, the mean absolute error was 0.33 eV (29% of the mean size) in rev-vdW-DF2, 0.49 (43%) in r²SCAN+rVV10, 0.33 (29%) in optB88-vdW and 0.29 (25%) in RPBE. In rev-vdW-DF2, all of them were too strong. RPBE's error is mostly that of NH₃ and two alkanes, which it binds too weakly or not at all. In rev-vdW-DF2, 7 differences between them of over 0.2 eV (0.61 on average) were 25% off, and 100% had the right sign. So rev-vdW-DF2 missed our pass mark (0.2 eV and 25%, with differences under 50% off and 85% right in sign). Trends between faces are barely tested. No measured case had a halogen, a precursor or a large ligand, or was on Mo or a compound.", "A random 75 early fragments were searched again, about three times as hard and from another seed. In rev-vdW-DF2 that found a state over 0.1 eV lower (3% of a mean formation energy) in 6 of them, by at most 0.8 eV. The larger ones among them had had about 50 to 65 starts on PET-MAD, where later ones have 112."], "adsorption_energy_eV": {"reaction": "N(CH3)3(g) → N(CH3)3*", "rev-vdW-DF2": -1.15, "r²SCAN+rVV10": -1.26, "optB88-vdW": -1.2, "RPBE": -0.39, "range": "0.87 eV, 87% of their mean size (0.11 eV without RPBE)", "signs": "agree"}, "formation_energy_eV": {"reaction": "3 CH4(g) + NH3(g) → N(CH3)3* + 3 H2(g)", "rev-vdW-DF2": 1.48, "r²SCAN+rVV10": 1.7, "optB88-vdW": 1.42, "RPBE": 2.78, "range": "1.36 eV, 74% of their mean size (0.28 eV without RPBE)", "signs": "agree"}, "desorption": {"about": "Whole, by detailed balance with an ideal gas, assuming that every collision sticks with no barrier, on 15 sites a nm². It may react sooner. The adsorbate's atoms vibrate harmonically on a rigid slab, with imaginary modes and those under 50 cm⁻¹ raised to that, which understates the entropy of what is loosely bound.", "°C": [200, 300, 400], "rev-vdW-DF2_zero_point_change_on_adsorbing_eV": 0.07, "free_energy_of_adsorption_at_10_Pa_eV": {"rev-vdW-DF2": [0.13, 0.38, 0.62], "r²SCAN+rVV10": [0.02, 0.27, 0.52], "optB88-vdW": [0.08, 0.33, 0.57]}, "log10_rate_constant_per_s": {"rev-vdW-DF2": [5.4, 7.3, 8.6], "r²SCAN+rVV10": [4.3, 6.4, 7.8], "optB88-vdW": [4.9, 6.9, 8.2], "range": [1.1, 0.9, 0.8]}, "unbound_at_this_structure_or_too_weakly_bound_for_a_rate_in": ["RPBE"]}, "in_rev-vdW-DF2": {"bonded": "N to 1 Al", "bonds_to_the_slab_Å": {"N5–Al(s)": [2.16]}, "own_bonds_Å": {"C1–N5": 1.48, "N5–C6": 1.48, "N5–C10": 1.48}, "bader_charge_e": -0.11, "bader_charges_e": {"C1": 0.28, "N5": -1.12, "C6": 0.28, "C10": 0.28}, "work_function_eV": {"clean": 4.21, "with_it": 3.39}, "largest_move_of_a_slab_atom_Å": 0.15, "wavenumbers_cm-1": "43 56 77 159 203 212 247 289 317 411 419 473 797 978 980 1029 1074 1076 1199 1222 1226 1381 1385 1417 1422 1424 1428 1442 1446 1456 2910 2913 2918 2990 2991 2992 3021 3022 3025", "poses_and_their_eV_above_it_on_the_structures_mesh": [["N to 1 Al", 0.0], ["N to 1 Al", 0.02]], "structure_Å": "C1 0.00 0.00 2.75; H2 0.73 0.70 2.32; H3 0.06 0.04 3.85; H4 0.24 -1.01 2.41; N5 -1.37 0.36 2.30; C6 -1.71 1.73 2.75; H7 -2.71 1.99 2.40; H8 -1.67 1.79 3.85; H9 -0.99 2.45 2.31; C10 -2.33 -0.59 2.91; H11 -2.27 -0.52 4.01; H12 -2.09 -1.61 2.59; H13 -3.35 -0.34 2.59; Al(s) -1.44 0.27 0.14"}, "run_times": ["a search for a fragment's poses with the learned potential PET-MAD (97 atoms): 637 s on 16 vCPUs (Intel Xeon).", "relaxations with a learned potential, and not DFT (97 atoms): 33 s on one shared H100.", "rev-vdW-DF2 relaxation of a slab, 6 runs (84 to 97 atoms): 34 to 476 s each on 16 vCPUs (AMD EPYC, Intel Xeon).", "rev-vdW-DF2 single point on a slab, with a search for lower electronic states, 3 runs (84 to 97 atoms): 63 to 272 s each on 16 vCPUs (AMD EPYC, Intel Xeon).", "r²SCAN+rVV10 single point on a slab, with a search for lower electronic states, 2 runs (84 to 97 atoms): 99 to 239 s each on 16 vCPUs (AMD EPYC, Intel Xeon).", "optB88-vdW single point on a slab, with a search for lower electronic states, 2 runs (84 to 97 atoms): 56 to 72 s each on 16 vCPUs (AMD EPYC).", "RPBE single point on a slab, with a search for lower electronic states, 2 runs (84 to 97 atoms): 31 to 39 s each on 16 vCPUs (AMD EPYC, Intel Xeon).", "rev-vdW-DF2 force constants of an adsorbate by finite differences in the DFT code, 3 runs (97 atoms): 266 to 604 s each on 16 vCPUs (AMD EPYC, Intel Xeon)."]}